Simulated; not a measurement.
{"formula": "RbICl4", "space_group": "I4/mcm", "property": "band gap", "method": {"name": "HSE06, without phonons or spin–orbit coupling, but for the values that name the coupling", "program": "dft", "known_error": "In our tests on 150 semiconductors to which it gave 1 to 4 eV, HSE06 missed the measured gap by 0.3 eV on average, and was up to about 1 eV too narrow in ionic ones."}, "notes": ["HSE06's band edges were sought on its k-mesh, at points where the ground state's bands lie at or near their edges, and where its own levels pointed to a narrower gap. So a place that symmetry doesn't fix is usually taken from those bands, and is only rough.", "The change that spin–orbit coupling makes to the gap is from HSE06 made self-consistent with it.", "In our tests on 16 gaps under 4 eV, HSE06 with the coupling was 0.2 eV narrower than measured on average, and it can be 1 eV narrower in an ionic crystal.", "Coordinates of k are in the reciprocal axes of the conventional cell."], "structure": {"cell": {"a": 7.632, "c": 13.671}, "sites": [["Rb", "4a", 0, 0, 0.25], ["I", "4d", 0, 0.5, 0], ["Cl", "16l", 0.1667, 0.6667, 0.129]], "relaxed_in": "r²SCAN+rVV10", "starting_structure": "a calculated one from the Open Quantum Materials Database"}, "values": {"band_gap_eV": 3.46, "gap_type": "indirect", "valence_top_at": "near k = (0.46, 0, 0)", "conduction_bottom_at": "zone-boundary point k = (0, 0, 1)", "least_direct_gap_eV": 3.51, "least_direct_gap_at": "zone-boundary point k = (0.5, 0.5, 0)", "band_gap_with_spin_orbit_eV": 3.37, "least_direct_gap_with_spin_orbit_eV": 3.41}, "ground_state": {"method": "r²SCAN+rVV10", "program": "dft", "energy_above_hull_meV_per_atom": 12, "band_gap_eV": 2.63, "band_gap_with_spin_orbit_eV": 2.53, "magnetic_order": "none"}, "notes_on_the_results": {"notes": ["The remaining notes are on the crystal's structure and ground state.", "The crystal lies 12 meV per atom above another structure of this formula, one from Alexandria in space group C2/c."]}, "run_times": {"this_property": ["HSE06 single point with band energies, 2 runs (12 atoms): 9 s (16 k-points, bands at 1 k-point) and 31 s (3×3×3 k-mesh, bands at 7 k-points) on 16 vCPUs (Intel Xeon).", "HSE06+SOC single point with band energies (12 atoms, 16 k-points, bands at 1 k-point): 3.0 min on 16 vCPUs (Intel Xeon).", "Together these used 58 vCPU-minutes."]}}